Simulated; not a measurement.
{"formula": "K2NpPuO6", "space_group": "Fm-3m", "property": "effective masses", "method": {"name": "r²SCAN without spin–orbit coupling or phonons, as the bare bands' conductivity masses, averaged over each edge's carriers at 300 K", "program": "The DFT code and BoltzTraP2 26.3.1"}, "notes": ["The distance to the next band is the least at one k-point, among the states within 0.1 eV of the edge.", "The masses are averaged over magnetic domains.", "The moments are held in their order, which a real crystal may have lost at 300 K. Another order, even of nearly the same energy, can halve or double a heavy mass.", "In reality an actinide's 5f bands are much changed by spin–orbit coupling and by correlation, which are left out, so the figures for any edge that is made of them are only a rough guide.", "The remaining notes are on the crystal's structure and ground state.", "A partly filled 5f shell has several states in r²SCAN, and a calculation can end in one that is up to 0.1 eV per atom above the lowest, with another gap and another ranking of the magnetic orders.", "The ground state's moments on neptunium and plutonium are the spins alone, without the orbital moments that spin–orbit coupling brings. The real moments on neptunium and plutonium, and their order, may be quite different, or they may vanish.", "r²SCAN puts the filled 5f levels of neptunium and plutonium too high and the empty ones too low, so the real gap may be much wider than r²SCAN's, as it was by 1.5 to 2 eV in our tests of three dioxides.", "With spin–orbit coupling a gap in r²SCAN is usually too narrow, so it needn't be nearer the real one than the gap without.", "r²SCAN can choose the wrong magnetic order, or give one to a crystal that really has none."], "caution": "Some of these results are doubtful; see the notes after them.", "structure": {"cell": {"a": 8.56}, "sites": [["K", "8c", 0.25, 0.25, 0.25], ["Np", "4a", 0, 0, 0], ["Pu", "4b", 0.5, 0.5, 0.5], ["O", "24e", 0.2414, 0, 0]], "relaxed_in": "r²SCAN", "starting_structure": "a calculated one from the Alexandria database"}, "values": {"electron_mass_mₑ": 3.8, "electron_density_of_states_mass_mₑ": 4.4, "effective_density_of_conduction_states_at_300_K_per_cm3": 2.3e+20, "distance_to_the_next_conduction_band_of_its_spin_eV": 0.03, "hole_mass_mₑ": 28, "hole_density_of_states_mass_mₑ": 15, "effective_density_of_valence_states_at_300_K_per_cm3": 1.4e+21, "distance_to_the_next_valence_band_of_its_spin_eV": 0.08}, "ground_state": {"method": "r²SCAN", "program": "dft", "energy_above_hull_meV_per_atom": 48, "magnetic_order": "antiferromagnetic"}, "notes_on_the_results": {"notes": ["The gap of these bands, 1.08 eV, is well under HSE06's, 2.77, so their edges may be other states than the real ones, or have other shapes.", "The magnetic cell is twice as large as the crystal's primitive cell. That folds the bands, so the next band can be the same one, brought from another wavevector.", "The remaining notes are on the crystal's structure and ground state.", "Its orbitals stay ordered only under a strain of 1.5%, more than they cause, so that was kept, and its energy is a little above its minimum.", "A distortion to a lower symmetry strains the crystal by up to 0.6% and shifts atoms by up to 0.02 Å, which is averaged out in the structure that is given."], "on_the_method": {"known_error": "We have no test on magnets or on bands as narrow as its electrons' and holes', whose masses depend strongly on the functional, and whose real carriers often hop as small polarons."}}, "run_times": {"this_property": ["r²SCAN single point with band energies, 5 runs (20 atoms, 108 k-points, spin-polarised): from 73 s (bands at 63 k-points) to 3.9 min (bands at 320 k-points) on 16 vCPUs (Intel Xeon), summing to 14 min.", "BoltzTraP2, band interpolation and Boltzmann transport (20 atoms, 12 bands, 480 irreducible k-points): 13 s on 4 vCPUs (Intel Xeon).", "Together these used 3.6 vCPU-hours."]}}